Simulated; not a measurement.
{"formula": "C15H18N4O2", "space_group": "P-1", "property": "band gap", "method": {"name": "HSE06, without phonons or spin–orbit coupling, but for the values that name the coupling", "program": "dft", "known_error": "In our tests on crystals of molecules or rare-gas atoms, HSE06's gap was 2 to 4.6 eV narrower than our G₀W₀'s and 3.8 narrower than one measured band gap, though 0.3 above one edge of absorption."}, "notes": ["Coordinates of k are in the reciprocal axes of the conventional cell."], "values": {"band_gap_eV": 4.61, "gap_type": "indirect", "valence_top_at": "zone-boundary point k = (0.5, 0, −0.5)", "conduction_bottom_at": "zone-boundary point k = (0, 0.5, 0)", "least_direct_gap_eV": 4.64, "least_direct_gap_at": "zone-boundary point k = (0, 0.5, 0)", "band_gap_with_spin_orbit_eV": 4.61}, "structure": {"cell": {"a": 8.602, "b": 9.515, "c": 10.231, "alpha": 105.4, "beta": 104.39, "gamma": 113.3}, "sites": [["C", "2i", 0.0067, 0.2563, 0.3647], ["C", "2i", 0.0015, 0.89, 0.6015], ["C", "2i", 0.006, 0.0511, 0.8442], ["C", "2i", 0.0517, 0.5277, 0.2935], ["C", "2i", 0.1012, 0.8838, 0.1194], ["C", "2i", 0.1099, 0.6259, 0.791], ["C", "2i", 0.1356, 0.7631, 0.7544], ["C", "2i", 0.164, 0.4125, 0.4487], ["C", "2i", 0.1898, 0.5509, 0.4158], ["C", "2i", 0.2085, 0.9941, 0.3569], ["C", "2i", 0.2575, 0.6434, 0.92], ["C", "2i", 0.3642, 0.7151, 0.5062], ["C", "2i", 0.3552, 0.4318, 0.836], ["C", "2i", 0.4033, 0.4225, 0.195], ["C", "2i", 0.4677, 0.3168, 0.1457], ["H", "2i", 0.0705, 0.6322, 0.2625], ["H", "2i", 0.0893, 0.1551, 0.5136], ["H", "2i", 0.0888, 0.8181, 0.0104], ["H", "2i", 0.1226, 0.0477, 0.9097], ["H", "2i", 0.1411, 0.9774, 0.6193], ["H", "2i", 0.1961, 0.5665, 0.9751], ["H", "2i", 0.2722, 0.4254, 0.5411], ["H", "2i", 0.2462, 0.3331, 0.8457], ["H", "2i", 0.2898, 0.0376, 0.4732], ["H", "2i", 0.2847, 0.3953, 0.2229], ["H", "2i", 0.3766, 0.7693, 0.6192], ["H", "2i", 0.3439, 0.7729, 1.0009], ["H", "2i", 0.3374, 0.9843, 0.7893], ["H", "2i", 0.3717, 0.8055, 0.4579], ["H", "2i", 0.4214, 0.1865, 0.1236], ["H", "2i", 0.4843, 0.6984, 0.5142], ["H", "2i", 0.5261, 0.7758, 0.2513], ["H", "2i", 0.5635, 0.1051, 0.7322], ["O", "2i", 0.2941, 0.9104, 0.8413], ["O", "2i", 0.4451, 0.1053, 0.7188], ["N", "2i", 0.0639, 0.0184, 0.3077], ["N", "2i", 0.2351, 0.9129, 0.2456], ["N", "2i", 0.3791, 0.5883, 0.8739], ["N", "2i", 0.4848, 0.4204, 0.7939]], "relaxed_in": "r²SCAN+rVV10", "starting_structure": "a measured one from the Crystallography Open Database"}, "ground_state": {"method": "r²SCAN+rVV10", "program": "dft", "energy_above_hull_meV_per_atom": 174, "band_gap_eV": 3.76, "magnetic_order": "none"}, "notes_on_the_results": {"notes": ["Spin–orbit coupling doesn't change the gap in r²SCAN on this structure, and so is taken not to change HSE06's.", "The remaining notes are on the crystal's structure and ground state.", "Its volume ends 7% smaller than in the measured structure from which it began. The calculation leaves out thermal and zero-point expansion."]}, "run_times": {"this_property": ["HSE06 single point with band energies (78 atoms, 8 k-points, bands at 4 k-points): 46 s on 32 vCPUs (Intel Xeon).", "r²SCAN single point, 2 runs (78 atoms): 14 s (64 k-points) and 15 s (18 k-points) on 16 vCPUs.", "r²SCAN single point with band energies, 2 runs (78 atoms, 18 k-points): 41 s (bands at 96 k-points) and 43 s (bands at 45 k-points) on 16 vCPUs (Intel Xeon).", "r²SCAN+SOC single point with band energies (78 atoms, 18 k-points, with a search for the band edges over many further k-points): 1.7 min on 16 vCPUs (Intel Xeon).", "Together these used 82 vCPU-minutes.", "Of these, the runs added for a study of the band edges with spin–orbit coupling (methods run: r²SCAN, r²SCAN+SOC) used 57 vCPU-minutes.", "A calculation may also rest on runs that weren't added for it."]}}